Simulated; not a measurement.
{"formula": "InGaAs2", "space_group": "P-4m2", "property": "quasiparticle band gap", "method": {"name": "G₀W₀ from r²SCAN, without phonons or spin–orbit coupling, but for the values that name the coupling", "program": "dft", "known_error": "In our tests on 16 semiconductors with heavy atoms, none an oxide, G₀W₀ from r²SCAN missed the measured band gap by 0.2 eV on average without spin–orbit coupling, and by 0.13 with it."}, "notes": ["For the gap with spin–orbit coupling, each band edge is moved as the coupling moves it in r²SCAN.", "The DFT code gives the quasiparticle levels, and our own scripts extrapolate them in plane waves and k-points and interpolate them onto a denser mesh of k-points."], "caution": "The crystal's structure or ground state is in some doubt; see the notes after the results.", "structure": {"cell": {"a": 4.136, "c": 5.898}, "sites": [["In", "1a", 0, 0, 0], ["Ga", "1c", 0.5, 0.5, 0.5], ["As", "2g", 0, 0.5, 0.2702]], "relaxed_in": "r²SCAN+rVV10", "starting_structure": "a calculated one from the Materials Project"}, "values": {"band_gap_eV": 0.7, "gap_type": "direct", "valence_top_at": "Γ", "conduction_bottom_at": "Γ", "least_direct_gap_eV": 0.7, "numerical_error_eV": 0.06, "quasiparticle_weight_at_valence_top": 0.74, "quasiparticle_weight_at_conduction_bottom": 0.76, "gap_between_the_same_states_in_r²SCAN_eV": 0.37, "gap_between_the_same_states_with_bare_exchange_eV": 5.0, "band_gap_with_spin_orbit_eV": 0.6, "least_direct_gap_with_spin_orbit_eV": 0.6}, "measured": ["Measured on Ga0.5In0.5As (alloy, F-43m): band gap 0.75 eV.", "Measured on Ga0.5In0.5As (alloy, F-43m): band gap 0.72 eV (polycrystal, 300 K, direct, n = 5e16 to 2.5e18 cm-3, photoconductivity).", "Measured on Ga0.5In0.5As (alloy, F-43m): band gap 0.81 eV."], "ground_state": {"method": "r²SCAN+rVV10", "program": "dft", "energy_above_hull_meV_per_atom": 23, "band_gap_eV": 0.35, "magnetic_order": "none"}, "notes_on_the_results": {"notes": ["G₀W₀ starts from r²SCAN without rVV10, whose gap on this structure is 0.37 eV.", "On 245 k-points, with the screening and the empty bands cut off at 100 eV, G₀W₀'s gap is an unconverged 0.76 eV. Extrapolating the mesh, from 108 and 245 points, changes that by +0.02 eV. Extrapolating the basis, by runs with harder PAW files and cutoffs of up to 400 eV on a coarser mesh, and by a remainder that is fitted to higher cutoffs in small cells, changes it by −0.07 eV. The numerical error is about ±0.06 eV, mostly from the basis.", "The remaining notes are on the crystal's structure and ground state.", "Another structure of this formula, one from Alexandria in space group I-42d, lies 15 meV per atom below the crystal."]}, "run_times": {"this_property": ["G₀W₀@r²SCAN quasiparticle energies with their ground state, 6 runs (4 atoms): from 5 s (4 k-points, 257 bands, 100 eV screening cutoff) to 55 s (4 k-points, 1,868 bands, 400 eV screening cutoff) on 4 vCPUs (AMD EPYC), summing to 2.3 min.", "G₀W₀@r²SCAN quasiparticle energies with their ground state (4 atoms, 245 k-points, 257 bands, 100 eV screening cutoff): 33 s on 16 vCPUs (Intel Xeon).", "r²SCAN+rVV10 single point with band energies, 2 runs (4 atoms, 216 k-points): 4 s (bands at 29 k-points) and 6 s (bands at 27 k-points) on 4 vCPUs (AMD EPYC).", "r²SCAN single point, 2 runs (4 atoms): 5 s (96 k-points) and 10 s (392 k-points) on 4 vCPUs (AMD EPYC).", "r²SCAN single point with band energies, 3 runs (4 atoms, 216 k-points): from 6 s (bands at 3 k-points) to 14 s (bands at 138 k-points) on 4 vCPUs (AMD EPYC), summing to 27 s.", "r²SCAN+SOC single point with band energies (4 atoms, 150 k-points, with a search for the band edges over many further k-points): 7 s on 4 vCPUs (AMD EPYC 9R45).", "Together these used 22 vCPU-minutes."]}}